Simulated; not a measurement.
{"formula": "Co7NiSi16", "space_group": "Fm-3m", "property": "core-level shift in X-ray photoemission", "of": {"line": "Ni 2p", "reference": "NiAl, in space group 221"}, "method": {"name": "r²SCAN without spin–orbit coupling, with a core electron lifted to the Fermi level on one atom in a supercell of 96 atoms, and the valence electrons relaxed (ΔSCF). Our own script subtracts the reference crystal's result", "program": "VASP 6.6.1", "known_error": "In our tests on 43 lines of metals it missed the measured shifts by 0.3 eV on average, and Pd's and Pt's in intermetallics were about 0.6 too high."}, "notes": ["A positive shift is a higher binding energy than the reference's. The initial-state part is from the level's depth in the ground state, and the screening part is positive where the hole is screened less well than in the reference. Satellites, vibrations and surfaces are left out.", "The level's depth is from the crystal's own cell, and the screening part from two runs of the supercell with the same settings, with the hole and without. There the hole's atom is a species of its own, and the others may have softer PAW files.", "The reference was calculated at its measured structure."], "values": {"binding_energy_from_the_fermi_level_eV": 853.82, "binding_energy_shift_eV": 1.02, "initial_state_part_eV": 0.84, "screening_part_eV": 0.19, "counted_from": "the Fermi level", "reference_counted_from": "the Fermi level"}, "structure": {"cell": {"a": 10.639}, "sites": [["Co", "4a", 0, 0, 0], ["Co", "24d", 0, 0.25, 0.25], ["Ni", "4b", 0.5, 0.5, 0.5], ["Si", "32f", 0.1248, 0.1248, 0.1248], ["Si", "32f", 0.3737, 0.3737, 0.3737]], "relaxed_in": "r²SCAN", "starting_structure": "an ordered model of a disordered alloy, made by putting other elements into a structure from the Materials Project or the Crystallography Open Database and relaxing it with the learned potential PET-OMat"}, "ground_state": {"method": "r²SCAN", "program": "our DFT code", "energy_above_hull_meV_per_atom": 0, "magnetic_order": "none"}, "run_times": {"this_property": ["VASP, r²SCAN ground state with its core levels, 2 runs: 33 s (2 atoms, 8,788 k-points) and 4.3 min (24 atoms, 7×7×7 k-mesh) on 16 vCPUs.", "VASP, r²SCAN ΔSCF core-level binding energy from a ground state and a core-hole run, 2 runs: 3.7 min (32 atoms, 4×4×4 k-mesh) and 12 min (96 atoms, 3×3×3 k-mesh) on 16 vCPUs.", "Together these used 5.5 vCPU-hours.", "Its runs, timed or not, include those on its reference."]}}